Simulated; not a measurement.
{"formula": "La6CoIn2Ga", "space_group": "R-3", "property": "orbital make-up of the electronic states", "method": {"name": "r²SCAN, with Löwdin's projections of the states", "program": "our DFT code", "known_error": "In our tests on 61 crystals, our DFT code and VASP agreed within 0.05 eV on a centre and 1 point on a share nine times in ten, but another choice of orbitals often changes a share by 10 to 60% of itself, and typically moves a centre by 0.1 eV, or by 0.3 for an early metal's d and 0.7 for a metal's p."}, "notes": ["Our DFT code projects the states on free atoms' orbitals, made orthogonal by Löwdin's method, and our own script averages over energy, so counts and shares are approximate.", "A shell's centre is the mean energy of the middle 80% of its filled states, over all its element's atoms, and its marks are the means around their 10% and 90% points. Its count includes its share of the bonds, so a formally empty shell has one too.", "Energies are from the Fermi level, and states are counted down to −12 eV, or −17 for La 5d, In 5s, In 5p, Ga 4s and Ga 4p. A shell may have gaps between its marks, so its centre is a mean and needn't be a level. Weight in a distant band can pull a mark far out, and the centre too.", "Densities of states are of both spins, and are converged to about 5%, except beside narrow peaks and in dips. Those at the Fermi level are averaged over about 0.1 eV, so beside a steep edge they take in its tail.", "The rest of the states lies in shells that aren't named, such as most elements' outer s, or in no orbital, as between the atoms. Most metals' empty p shells aren't projected on, so their neighbours' counts and shares take in part of that weight.", "The d shell of La is wide enough to take in part of the neighbours' states, so its weight in the filled states and at the Fermi level can be too high.", "The f shell of La is empty in the free atom, so its count is mixed in from other states, and its weight in the filled states and at the Fermi level depends much on the projection.", "These states are calculated without spin–orbit coupling, which would split In 5p.", "The remaining notes are on the crystal's structure and ground state.", "r²SCAN puts the magnetic metals Cr, Fe and Co too low in energy beside many of their compounds, so one that has been made can seem unstable, most of all where that element is among its competing phases.", "r²SCAN can give a metal moments that are too large, or that the real one lacks, and can choose the wrong order."], "caution": "The crystal's structure or ground state is in some doubt; see the notes after the results.", "values": {"filled_shells": {"La 5d": {"electrons_per_atom": 2.3, "centre_eV": -1.45, "lower_mark_eV": -4.3, "upper_mark_eV": -0.3}, "La 4f": {"electrons_per_atom": 0.1, "centre_eV": -1.03, "lower_mark_eV": -2.9, "upper_mark_eV": -0.2}, "Co 3d": {"electrons_per_atom": 7.7, "centre_eV": -2.21, "lower_mark_eV": -3.3, "upper_mark_eV": -1.0}, "In 5s": {"electrons_per_atom": 1.2, "centre_eV": -5.52, "lower_mark_eV": -6.3, "upper_mark_eV": -3.8}, "In 5p": {"electrons_per_atom": 2.1, "centre_eV": -1.52, "lower_mark_eV": -3.2, "upper_mark_eV": -0.5}, "Ga 4s": {"electrons_per_atom": 1.2, "centre_eV": -5.85, "lower_mark_eV": -6.5, "upper_mark_eV": -3.7}, "Ga 4p": {"electrons_per_atom": 2.0, "centre_eV": -1.5, "lower_mark_eV": -3.7, "upper_mark_eV": -0.6}}, "states_at_the_fermi_level_per_eV_per_atom": 0.69, "mean_states_per_eV_per_atom_in_ranges_from_the_fermi_level": {"−1.5 to 0 eV": 1.0, "−0.3 to 0 eV": 0.6, "0 to 0.3 eV": 0.76, "0 to 1.5 eV": 1.29}, "shares_at_the_fermi_level_percent": {"La 5d": 62, "In 5p": 8, "Co 3d": 8, "La 4f": 8, "Ga 4p": 3, "In 5s": 1, "the rest": 9}, "states_at_the_fermi_level_per_eV_per_atom_of_its_element": {"La 5d": 0.72, "La 4f": 0.092, "Co 3d": 0.57, "In 5s": 0.035, "In 5p": 0.28, "Ga 4s": 0.028, "Ga 4p": 0.21}}, "structure": {"cell": {"a": 9.096, "c": 12.25}, "sites": [["La", "18f", 0.0031, 0.3649, 0.7377], ["Co", "3a", 0, 0, 0], ["In", "6c", 0, 0, 0.2248], ["Ga", "3b", 0, 0, 0.5]], "relaxed_in": "r²SCAN", "starting_structure": "a calculated one from the Alexandria database"}, "ground_state": {"method": "r²SCAN", "program": "our DFT code", "energy_above_hull_meV_per_atom": 85, "magnetic_order": "antiferromagnetic"}, "notes_on_the_results": {"notes": ["Within 1.5 eV of the Fermi level the density of states, per eV and atom and averaged over about 0.1 eV, is highest (2.15) at the upper end of that range. Within 1.5 eV of the Fermi level it is lowest (0.56) at −0.20 eV.", "The remaining notes are on the crystal's structure and ground state.", "In its magnetic order, a distortion strains the crystal by up to 0.2%, which is averaged out in the structure that is given."]}, "run_times": {"this_property": ["Our DFT code, r²SCAN single point with density of states (20 atoms, 96 k-points, 560-point k-mesh for the density of states, spin-polarised): 5.5 min on 16 vCPUs (AMD EPYC)."]}}